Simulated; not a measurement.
{"formula": "Sc3Ru3Sn2Si", "space_group": "P-62m", "property": "electric field gradients and quadrupole couplings", "method": {"name": "r²SCAN", "program": "dft", "known_error": "In our tests on 74 crystals, 83 quadrupole couplings of various elements lay typically 10% from the measured ones, and within 25% four times in five, though small ones can be far off."}, "notes": ["The gradients are for atoms at rest. Vzz is the tensor's principal value of largest size. A coupling is the size of eQVzz/h, for the isotope's tabulated quadrupole moment Q (Stone, IAEA, INDC(NDS)-0833, 2021).", "Spin–orbit coupling is left out, which can move the gradients at and beside Sn. In our tests it moved some heavy elements' by next to nothing, and Bi's in Bi₂Se₃ by over half."], "caution": "Some of these results are doubtful; see the notes after them.", "values": {"sites": {"Sc": {"Vzz_1e21_V_per_m2": 0.86, "asymmetry": 0.22, "Vzz_axis": "at right angles to c", "isotope": "45Sc", "quadrupole_coupling_size_MHz": 4.55, "highest_NQR_line_MHz": 0.971}, "Ru": {"Vzz_1e21_V_per_m2": 5.3, "asymmetry": 0.17, "isotope": "101Ru", "quadrupole_coupling_size_MHz": 58.9, "highest_NQR_line_MHz": 17.6}, "Sn": {"Vzz_1e21_V_per_m2": 9.66, "asymmetry": 0.0}, "Si": {"Vzz_1e21_V_per_m2": -0.65, "asymmetry": 0.0}}}, "structure": {"cell": {"a": 7.264, "c": 3.446}, "sites": [["Sc", "3f", 0.3739, 0, 0], ["Ru", "3g", 0.7649, 0, 0.5], ["Sn", "2d", "1/3", "2/3", 0.5], ["Si", "1a", 0, 0, 0]], "relaxed_in": "r²SCAN", "starting_structure": "a guess, made by putting other elements into another crystal's structure, and relaxing or resizing it with learned potentials"}, "ground_state": {"method": "r²SCAN", "program": "dft", "energy_above_hull_meV_per_atom": 0, "magnetic_order": "none"}, "notes_on_the_results": {"notes": ["At Ru, Sn and Si, a coarser mesh of k-points may change the gradient by up to a quarter, or by 0.04 × 10²¹ V/m² where it is small."]}, "run_times": {"this_property": ["r²SCAN single point with electric field gradients (9 atoms, 3,456 k-points): 20 s on 16 vCPUs (AMD EPYC).", "r²SCAN single point with electric field gradients (9 atoms, 1,458 k-points): 35 s on 4 vCPUs (AMD EPYC).", "Together these used 7.7 vCPU-minutes."]}}